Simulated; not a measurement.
{"formula": "Ba2P2S6", "space_group": "P2_1/c", "property": "surface energy and band edges", "of": {"face": "(0 1 1)", "termination": "BaS, with S at 0.37 Å beneath it as cut"}, "method": {"name": "r²SCAN+rVV10 on a slab, with HSE06 for the band edges that are marked so", "program": "dft", "known_error": "In our tests on ten faces, ionisation energies were on average 0.4 eV off in HSE06 and 0.8 in r²SCAN, and up to 1.1 and 1.7 too low (MgO), and seven faces' affinities 0.3 and 0.4 eV off on average, and up to 0.9 and 1.2; the surface energy is untested."}, "notes": ["The cut breaks 9.5 Ba–S (3.24 to 3.35 Å) bonds per nm², for the two new faces together.", "The slab is bare and stoichiometric. A learned potential (PET-OMat) chose its cut and starting positions, from which r²SCAN+rVV10 relaxed it, with its middle held. A reconstruction may have been missed.", "The remaining notes are on the crystal's structure and ground state.", "The gap in r²SCAN+rVV10 is typically 20 to 30% too narrow, by our tests."], "values": {"surface_energy_J_per_m2": 0.34, "ionisation_energy_eV": 5.86, "electron_affinity_eV": 2.31, "ionisation_energy_hse06_eV": 6.27, "electron_affinity_hse06_eV": 1.97, "gap_at_face_eV": 3.55, "tensile_surface_stress_averaged_over_directions_N_per_m": 0.3, "outer_atoms_move_out_from_slab_middle_A": {"S": -0.12, "Ba": -0.73}}, "structure": {"cell": {"a": 6.738, "b": 7.568, "c": 11.951, "beta": 123.17}, "sites": [["Ba", "4e", 0.2103, 0.0932, 0.2497], ["P", "4e", 0.1067, 0.6154, 0.061], ["S", "4e", 0.1369, 0.2054, 0.9622], ["S", "4e", 0.283, 0.7023, 0.9784], ["S", "4e", 0.3136, 0.5265, 0.2508]], "relaxed_in": "r²SCAN+rVV10", "starting_structure": "a measured one from the Crystallography Open Database", "slab": {"atoms": 60, "thickness_A": 18.1, "surface_cell": {"a": 6.74, "b": 12.55, "gamma": 90.9}}}, "ground_state": {"method": "r²SCAN+rVV10", "program": "dft", "energy_above_hull_meV_per_atom": 0, "magnetic_order": "none"}, "run_times": {"this_property": ["The learned potential PET-OMat, first guess at the structure, which DFT may not use (20 atoms): 16 s on 4 vCPUs (AMD EPYC).", "The learned potential PET-OMat, screening and relaxations of candidate slabs, 3 runs (at most 128 atoms): from 55 s (1 face) to 4.5 min (14 faces) on 16 vCPUs (Intel Xeon), summing to 6.4 min.", "r²SCAN+rVV10 relaxation in a fixed cell, 6 runs (6 k-points, cell with vacuum): from 23 s (40 atoms, 5 steps) to 54 s (60 atoms, 6 steps) on 16 vCPUs (AMD EPYC), summing to 3.5 min.", "r²SCAN+rVV10 single point, 9 runs (cell with vacuum): from 10 s (40 atoms, 2 k-points) to 27 s (60 atoms, 6 k-points) on 16 vCPUs, summing to 2.7 min.", "r²SCAN+rVV10 single point, 3 runs (20 atoms): from 19 s to 20 s (both of those: 24 k-points) on 4 vCPUs (AMD EPYC), summing to 58 s.", "r²SCAN+rVV10 single point with band energies, 3 runs (60 atoms, 6 k-points, cell with vacuum): from 43 s (bands at 14 k-points) to 64 s (bands at 17 k-points) on 16 vCPUs (AMD EPYC), summing to 2.8 min.", "r²SCAN+rVV10 single point with band energies, 2 runs (20 atoms, bands at 1 k-point): 12 s (12 k-points) and 12 s (18 k-points) on 4 vCPUs (AMD EPYC).", "HSE06 single point with band energies (20 atoms, 12 k-points, bands at 5 k-points): 29 s on 16 vCPUs (AMD EPYC).", "HSE06 single point, 3 runs (40 atoms, cell with vacuum): from 5.7 min to 15 min (both of those: 4 k-points) on 16 vCPUs (AMD EPYC), summing to 29 min.", "Together these used 12 vCPU-hours.", "These runs were for 3 cuts of its faces together."]}}